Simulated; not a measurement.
{"formula": "SrNiAuSn2", "space_group": "P4/nmm", "property": "optical response and colour of a metal", "method": {"name": "r²SCAN", "program": "dft", "known_error": "In our tests on 21 metals, its reflectance near 633 nm missed the measured one by 4 percentage points in the median, but by 19 to 28 in copper, TiN and AuAl₂, and in an earlier test by 38 in VN."}, "notes": ["The spectrum is that of independent particles, without local fields or spin–orbit coupling. The free electrons' damping isn't calculated, but taken as 0.1 eV. The transitions between bands are smeared by 0.1 eV, and their lifetimes, which would smooth peaks and dips, are left out.", "A reflectance is a flat surface's at normal incidence, and the colour is that of its mirror reflection in daylight. They and ε are means over polarisations. The film is free-standing and has that mean ε, and the sunlight is AM1.5G. The sphere is far smaller than the wavelength, and a value for a range is a mean over photon energy. The dip is the lowest clear local minimum from 390 to 750 nm, and its place is only rough.", "r²SCAN puts the filled d bands of Au too high, so any transitions from them begin too low, in a true metal by some tenths of an eV.", "The lowest plasmon is taken as the first energy at which ε₁ rises through zero with an ε₂ under 2, or under 5 if that zero is sharp. The strongest peak of energy loss can lie far higher. Over 8 eV ε₁ often grazes zero, so the plasmon can be many eV wide, and another zero could have counted. Its energy hasn't been tested against measurement."], "structure": {"origin_choice": 2, "cell": {"a": 4.633, "c": 10.482}, "sites": [["Sr", "2c", 0.25, 0.25, 0.2472], ["Ni", "2c", 0.25, 0.25, 0.6106], ["Au", "2a", 0.75, 0.25, 0], ["Sn", "2b", 0.75, 0.25, 0.5], ["Sn", "2c", 0.25, 0.25, 0.8496]], "relaxed_in": "r²SCAN", "starting_structure": "a guess, made by putting other elements into a known structure and scaling its cell"}, "values": {"unscreened_plasma_energy_of_free_electrons_eV": 5.15, "least_unscreened_plasma_energy_over_polarisations_eV": 4.84, "polarisation_of_plasmon_and_onset": "none, as they are those of the mean ε", "lowest_plasmon_eV": 12.13, "interband_onset_eV": null, "reflectance_percent": {"450 nm": 44, "550 nm": 58, "633 nm": 64, "650 nm": 64}, "permittivity_at_633_nm": {"ε1": -8.8, "ε2": 15}, "dip_in_reflectance": {"wavelength_nm": 390, "reflectance_percent": 35}, "interband_ε2": {"0.5 eV": 37, "0.75 eV": 38, "1 eV": 27, "1.25 eV": 21, "1.5 eV": 20, "2 eV": 14, "3 eV": 7.0, "5 eV": 6.4}, "plasmonic_quality_−ε1/ε2_at_633_nm": 0.58, "colour_CIELAB": {"L*": 81, "a*": 0, "b*": 14, "C*": 14}, "sunlight_absorbed_by_an_opaque_piece_percent": 37, "daylight_through_a_10_nm_film_percent": 35, "width_of_hyperbolic_range_eV": 0.0, "absorption_of_a_small_sphere_in_water_um2_per_um3": {"400 to 700 nm": 27, "700 to 1350 nm": 5.6}, "mean_interband_ε2_from_800_to_2500_nm": 28}, "ground_state": {"method": "r²SCAN", "program": "dft", "energy_above_hull_meV_per_atom": 58, "magnetic_order": "none"}, "notes_on_the_results": {"notes": ["The free electrons' plasma energy is 5.15 eV (5.3 across c and 4.8 along c). The mean ε₁ first rises through zero at 3.05 eV, but with an ε₂ of 7.1 that is too damped to count as a plasmon. The lowest zero that is sharp, or has little loss, is the plasmon at 12.13 eV.", "Up to 8 eV, the mean ε₂ of the transitions between bands has a local peak of 11 at 3.6 eV. It is already over 1 at 0.3 eV, the lowest energy that is looked at, so no onset is given. A clear window, in which it stays under 1 just above the plasmon, is looked for only where the plasmon lies under 5 eV.", "At 633 nm, depending on the polarisation, it reflects 63% across c and 68% along c, a contrast of 5 points.", "Between 0.5 and 5 eV, a small sphere of it in water absorbs with its most prominent peak at 2.84 eV, where its cross-section for each volume is 37 μm² per μm³ and ε is −0.15 + 5.2i for the polarisation that absorbs most. By 5 eV that cross-section has risen further, to 75. The sphere's plasmon needs ε₁ near −3.5 and a small ε₂.", "From 2.86 eV to 3.11 eV, ε₁ is negative for one polarisation and positive for another, and that is the widest of several such stretches. But to count as hyperbolic it has to be larger in size than ε₂ in both, and no such range is 0.05 eV wide. Within that stretch it comes nearest at 2.98 eV, where ε is −1.4 + 7.9i across c and 1.0 + 5.5i along c."]}, "run_times": {"this_property": ["r²SCAN single point with independent-particle optics (10 atoms, 294 k-points, 147-point k-mesh for the optics, 162 bands, k·p interpolation between the k-points): 1.9 min on 4 vCPUs (AMD EPYC)."]}}